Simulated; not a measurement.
{"formula": "C18H14Cl4CuN4O10", "space_group": "P-1", "property": "effective masses", "method": {"name": "r²SCAN+rVV10 without spin–orbit coupling or phonons, as the bare bands' conductivity masses, averaged over each edge's carriers at 300 K", "program": "The DFT code and BoltzTraP2 26.3.1"}, "notes": ["A carrier's mass is the harmonic mean over directions.", "The distance to the next band is the least at one k-point, among the states within 0.1 eV of the edge.", "A density-of-states mass is that of one band with both spins which would hold as many carriers.", "The moments are held in their order, which a real crystal may have lost at 300 K. Another order, even of nearly the same energy, can halve or double a heavy mass.", "Values are capped at 50 mₑ. A heavier mass is only rough, and the interpolation's noise can make it far too light.", "Coordinates of k are in the reciprocal axes of the conventional cell.", "The remaining notes are on the crystal's structure and ground state.", "r²SCAN binds monovalent Cu in oxides too weakly against divalent Cu and the metal, by about 0.1 eV for each Cu atom in our test against measurement. So it makes Cu₂O unstable against CuO and Cu, though the real one is stable. r²SCAN binds monovalent Cu in halides too weakly against divalent Cu and the metal, by 0.3 to 0.5 eV for each Cu atom in our tests against measurement. So it makes the real CuCl, CuBr and CuI unstable, and halides with less Cu too stable.", "Without a U, the gap in r²SCAN+rVV10 of a compound with moments on an open d shell can be several times too narrow.", "r²SCAN+rVV10 can choose the wrong magnetic order, or give one to a crystal that really has none."], "caution": "Some of these results are doubtful; see the notes after them.", "values": {"electron_mass_mₑ": "over 50", "electron_masses_by_direction_mₑ": {"along [1−10]": 26, "at 11° from [11−1]": "over 50", "at 14° from [111]": "over 50"}, "electron_density_of_states_mass_mₑ": 16, "effective_density_of_conduction_states_at_300_K_per_cm3": 1.7e+21, "conduction_bottom_at": "zone-boundary point k = (0.5, 0, 0.5)", "distance_to_the_next_conduction_band_of_its_spin_eV": 0.06, "distance_to_the_conduction_bottom_of_the_other_spin_eV": 0.05, "hole_mass_mₑ": 7.0, "hole_masses_by_direction_mₑ": {"at 18° from c": 3.3, "at 23° from the normal to the bc plane": 11, "at 23° from [11−1]": 28}, "hole_density_of_states_mass_mₑ": 6.4, "effective_density_of_valence_states_at_300_K_per_cm3": 4e+20, "valence_top_at": "near k = (0.32, 0.31, 0.57)", "distance_to_the_next_valence_band_of_its_spin_eV": 0.01, "distance_to_the_valence_top_of_the_other_spin_eV": 0.03}, "structure": {"cell": {"a": 8.08, "b": 8.521, "c": 9.115, "alpha": 68.8, "beta": 69.87, "gamma": 69.06}, "sites": [["Cu", "1a", 0, 0, 0], ["C", "2i", 0.1046, 0.1683, 0.4707], ["C", "2i", 0.154, 0.6654, 0.9683], ["C", "2i", 0.1914, 0.6694, 0.1178], ["C", "2i", 0.2241, 0.5129, 0.9206], ["C", "2i", 0.2726, 0.9609, 0.3485], ["C", "2i", 0.2986, 0.5218, 0.2034], ["C", "2i", 0.3383, 0.3609, 0.0026], ["C", "2i", 0.3325, 0.9286, 0.4818], ["C", "2i", 0.3835, 0.3688, 0.1506], ["O", "2i", 0.0532, 0.8078, 0.8982], ["O", "2i", 0.1193, 0.8127, 0.1568], ["O", "2i", 0.2803, 0.056, 0.8374], ["O", "2i", 0.4039, 0.2204, 0.9669], ["O", "2i", 0.4915, 0.2399, 0.2168], ["N", "2i", 0.1305, 0.1098, 0.345], ["N", "2i", 0.2261, 0.0599, 0.5549], ["H", "2i", -0.0002, 0.28, 0.5022], ["H", "2i", 0.0533, 0.1635, 0.2607], ["H", "2i", 0.24, 0.0731, 0.659], ["H", "2i", 0.3167, 0.1342, 0.8703], ["H", "2i", 0.3176, 0.8926, 0.257], ["H", "2i", 0.3803, 0.9475, 0.8439], ["H", "2i", 0.4383, 0.8252, 0.5325], ["Cl", "2i", 0.177, 0.5057, 0.7524], ["Cl", "2i", 0.3355, 0.524, 0.3783]], "relaxed_in": "r²SCAN+rVV10", "starting_structure": "a measured one from the Crystallography Open Database"}, "ground_state": {"method": "r²SCAN+rVV10", "program": "dft", "energy_above_hull_meV_per_atom": 272, "magnetic_order": "ferromagnetic", "kind_of_order_is_decided_in_this_method": false}, "notes_on_the_results": {"notes": ["The conduction band comes within 0.02 eV of its bottom at a point near k = (0.32, 0.31, 0.57) too.", "Electrons, whose edge lies at the zone-boundary point k = (0.5, 0, 0.5): 26.2 mₑ along [1−10], 2700 at 11° from [11−1] and 2800 at 14° from [111], with a harmonic mean of 77. Their band comes within 0.02 eV of that edge at a point near k = (0.32, 0.31, 0.57), where the gap counts as direct. Their density-of-states mass, that of one band with both spins which would hold as many carriers as all their valleys do, is 16.4 mₑ. At the edge's own wavevector, the next band of its spin lies 0.06 eV higher. Among the states within 0.1 eV of the edge, that vertical distance is no smaller. The other spin's edge lies about 0.05 eV higher.", "HSE06 puts the conduction bottom at zone-boundary point k = (0, 0.5, 0), so the electrons' masses may differ from these.", "The remaining notes are on the crystal's structure and ground state.", "Its volume ends 6% smaller than in the measured structure from which it began. The calculation leaves out thermal and zero-point expansion.", "The magnetic order is undecided, since the lowest states are too close to rank with confidence. The spins lie 8.1 Å or more apart and hardly couple, so they would be paramagnetic at all but the lowest temperatures."], "on_the_method": {"known_error": "We have no test on magnets or on crystals of molecules or on bands as narrow as its electrons' and holes', whose masses depend strongly on the functional, and whose real carriers often hop as small polarons."}}, "run_times": {"this_property": ["r²SCAN+rVV10 single point with band energies, 6 runs (51 atoms, 80 k-points, spin-polarised): from 23 s (bands at 20 k-points) to 3.9 min (bands at 287 k-points) on 16 vCPUs, summing to 12 min.", "BoltzTraP2, band interpolation and Boltzmann transport (51 atoms, 10 bands, 328 irreducible k-points): 5 s on 4 vCPUs (AMD EPYC).", "Together these used 3.2 vCPU-hours."]}}